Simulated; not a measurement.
{"conductor": "CuAl2 (θ phase)", "boundary": "(112)[1-10] symmetric tilt boundary", "disorientation_deg": 59, "guest": "Sn in place of Al", "series": ["The resistance that guests add to the (112)[1-10] symmetric tilt boundary of CuAl2 (θ phase)", "The resistance that Sn adds to conductors' grain boundaries"], "method": "Landauer transmission at zero bias between two semi-infinite perfect crystals, from plane-wave PAW DFT in our DFT code, in r²SCAN, PBEsol and LAK (the meta-GGA of Lebeda, Aschebrock and Kümmel), all on one structure. The junction's potential comes from a slab of 275 atoms, with about 15 Å or more of each crystal, k-points that span 38 Å or more, a Gaussian smearing of 0.1 eV and no search for lower electronic states. Each crystal's potential comes from a bulk run of its own. The plane waves fade out smoothly around 450 eV in r²SCAN, 360 eV in PBEsol and 570 eV in LAK. The conductance per area, G, is averaged over the electrons' energies at 300 K, with the atoms at rest, and is summed over 533 inequivalent k-points in r²SCAN, which the program refined. With G₁ and G₂ the perfect crystals' ballistic conductances, the specific resistance is 1/G − (1/G₁ + 1/G₂)/2, a formula that takes the arriving electrons' directions to be randomised. 1 fΩ m² is 10⁻¹⁵ Ω m². Those sizes and methods are of the cell with 1.21 guests per nm². The clean boundary has the same cutoffs, in its own repeat.", "structure_found_by": "The clean boundary is flat, ordered and at 0 K. 14,672 trials on interatomic potentials, ranked by the learned potential PET-MAD, proposed its forms, at the crystal's own composition. r²SCAN relaxed the best in a periodic bicrystal, whose boundaries are about 12 Å apart, and this is the lowest that ended soundly, or the simplest that ties with it. It was then set between two perfect crystals at r²SCAN's lattice, which were held at the offset of that bicrystal's grains, and r²SCAN relaxed the 18 Å between them again, in a slab with about 7 Å or more of each. At 1.21 guests per nm², a learned potential proposed the guest's sites, r²SCAN relaxed 7 of them, and the lowest sound one was taken. Every cell was relaxed as a bicrystal with guests at one of its two boundaries, whose grains could part and slide, and then between perfect crystals as the clean one was. The guests are an ordered array, and not a random one. The dilute guest had no moment over 0.1 μB, so no cell has spin.", "tests": "On 15 ordered grain boundaries in 11 conductors, 25 Å of each crystal in the slab changed the resistance by at most 0.5%. Relaxing a region about 10 Å thicker around each of those boundaries changed its resistance by at most 2%. As a second code, SIESTA with TBtrans repeated 200 of our smaller ordered boundaries in PBEsol, on the same structures and by the same formula. Of those, 95 had a guest, and 183 were drawn at random. It gave no result on 2 more. Our DFT code's whole resistance differed from SIESTA's by a median 1.3%, and by at most 20%. In seven null tests, in which the guest was the host's own atom in a shaken supercell, the resistance came within 1.5% of the clean boundary's, and our margin for a real change is twice that. Without the refined run, what the guests add in the main method moved by a median 0.2% of the clean boundary's resistance, and by at most 3%, in 51 cells of 19 cases. A null test at copper's coherent twin was then 3.6% off, so without that run the margin is 7% at a boundary that reflects under a tenth.", "lab_check": "We found no usable measurement of what a known amount of an impurity adds to a boundary's resistance. On elemental metals' clean boundaries this method missed its lab check, as in earlier studies, since real polycrystals resisted up to several times as much.", "doubts": ["Some of these results are doubtful; see the notes after them."], "the_dilute_site": {"about": "In r²SCAN, PBEsol and RPBE, on r²SCAN's structures, scaled to each method's lattice, at a fixed length and at 0 K. A negative energy favours the boundary over the guest's lowest such site in the bulk. In 20 tests, twice the area moved such an energy by about 0.04 eV on average (3 to 6% of the mean size), and by 0.2 eV at most. The lab check above isn't of these energies.", "sort": "in place of Al", "distance_from_the_boundary's_plane_A": 1.05, "segregation_energy_eV": {"r²SCAN": -0.29, "PBEsol": -0.22, "RPBE": -0.23}}, "by_coverage": [{"guests_per_nm2": 1.21, "guests'_spacing_along_their_rows_and_between_those_A": [9.8, 8.5], "doubts": ["Some of these results are doubtful; see the notes after them."], "results": {"r²SCAN": {"specific_resistance_fOhm_m2": 0.6, "conductance_per_fOhm_m2": 0.623, "perfect_crystal's_ballistic_conductance_per_fOhm_m2": 0.995, "percent_of_channels_reflected": 37.4, "program's_estimate_of_the_k_sum's_error_in_the_conductance_percent": 0.8}, "PBEsol": {"specific_resistance_fOhm_m2": 0.53, "conductance_per_fOhm_m2": 0.6656, "perfect_crystal's_ballistic_conductance_per_fOhm_m2": 1.03, "percent_of_channels_reflected": 35.3, "program's_estimate_of_the_k_sum's_error_in_the_conductance_percent": 0.8}, "LAK": {"specific_resistance_fOhm_m2": 0.626, "conductance_per_fOhm_m2": 0.6052, "perfect_crystal's_ballistic_conductance_per_fOhm_m2": 0.974, "percent_of_channels_reflected": 37.9, "program's_estimate_of_the_k_sum's_error_in_the_conductance_percent": 0.8}}, "clean_boundary's_specific_resistance_fOhm_m2": {"r²SCAN": 0.588, "PBEsol": 0.516, "LAK": 0.612}, "added_resistance_fOhm_m2": {"r²SCAN": 0.012, "PBEsol": 0.014, "LAK": 0.014}, "added_as_percent_of_the_clean": {"r²SCAN": 2, "PBEsol": 3, "LAK": 2}, "agreement": "The change is within our margin of 3% in every method.", "in_r²SCAN": {"guest's_neighbours_within_1.25_times_its_shortest_bonds_A": {"Cu": [2.57, 2.7, 2.9], "Al": [2.75, 2.98, 3.06, 3.08, 3.18, 3.22, 3.24]}, "widening_over_the_clean_boundary_A": 0.08, "grains'_slide_from_the_start_A": 0.03, "largest_change_in_a_distance_under_3.5_A_from_the_start_A": 0.06, "guest's_Bader_charge_e": "left out, as the program doubted its basins"}, "notes_on_the_results": {"doubts": ["In r²SCAN and PBEsol and LAK this cell or the clean one lacks the second, refined self-consistent run, so their difference is less sure."]}}], "the_boundary": {"about": "In r²SCAN, for the clean boundary in the periodic bicrystal. A bond joins unlike atoms within 3.2 Å. An atom is disturbed if its neighbours lie, as a root mean square, over a tenth of the shortest bond from their places in either grain. So small an energy is sensitive to the k-points. ", "lattice_constants_A": [6.001, 6.001, 4.8], "energy_J_m2": 0.232, "excess_volume_A3_per_A2": 0.06, "repeat's_area_A2": 82.8, "the_boundary's_plane_is": "no mirror or glide plane", "disturbed_atoms_per_nm2": 41.1, "net_bonds_missing_per_nm2": -7.3, "shortest_distances_A": {"bicrystal": {"Al–Al": 2.61, "Al–Cu": 2.39, "Cu–Cu": 2.39}, "bulk": {"Al–Al": 2.7, "Al–Cu": 2.56, "Cu–Cu": 2.4}}}, "structure_at_1.21_guests_per_nm2": {"guest's_place_among_the_atoms_between_counted_from_0": 45, "repeat_in_the_plane_A": [[8.4873, 4.8752, 0.0], [0.0, 9.7504, 0.0]], "lower_crystal": {"fills_the_heights_below_A": 3.463, "vectors_A": [[0.0, 4.8752, 0.0], [-8.4873, 0.0, 0.0], [4.2436, -1.1814, 2.089]], "atoms_A": [["Cu", 3.229, 4.832, 5.884], ["Cu", 3.229, 3.651, 7.973], ["Al", 1.107, 8.446, 6.55], ["Al", 5.351, 4.912, 7.308], ["Al", 3.999, 7.27, 5.884], ["Al", 2.458, 6.088, 7.973]]}, "atoms_between_A": [["Cu", 3.23, 10.89, 3.793], ["Al", 2.464, 3.577, 3.795], ["Cu", 3.231, 6.011, 3.798], ["Al", 2.463, 8.451, 3.792], ["Cu", 7.472, 10.894, 3.778], ["Al", 8.245, 13.332, 3.775], ["Cu", 7.478, 6.02, 3.777], ["Al", 8.247, 8.458, 3.777], ["Al", 5.349, 4.759, 4.449], ["Al", 5.348, 9.634, 4.451], ["Al", 1.11, 6.104, 5.207], ["Al", 1.113, 1.232, 5.213], ["Cu", 7.466, 9.728, 5.858], ["Al", 6.696, 12.17, 5.857], ["Cu", 7.47, 4.85, 5.854], ["Al", 6.704, 7.288, 5.858], ["Cu", 3.228, 4.833, 5.904], ["Al", 3.993, 7.273, 5.894], ["Cu", 3.236, 9.71, 5.889], ["Al", 3.989, 2.399, 5.897], ["Al", 1.109, 8.458, 6.497], ["Al", 1.106, 3.578, 6.517], ["Al", 5.343, 4.932, 7.28], ["Al", 5.349, 9.807, 7.305], ["Al", 8.291, 11.041, 7.888], ["Al", 8.276, 6.146, 7.911], ["Cu", 7.484, 8.54, 7.935], ["Cu", 7.478, 13.416, 7.942], ["Al", 2.457, 10.97, 7.97], ["Al", 2.461, 6.103, 7.995], ["Cu", 3.223, 8.512, 7.997], ["Cu", 3.211, 3.652, 8.015], ["Al", 5.332, 7.261, 8.614], ["Al", 5.348, 12.149, 8.621], ["Al", 1.09, 8.547, 9.304], ["Al", 1.067, 3.872, 9.342], ["Al", 6.645, 4.989, 9.815], ["Al", 6.803, 9.923, 9.852], ["Al", 3.997, 9.719, 10.004], ["Cu", 7.37, 7.424, 10.129], ["Cu", 3.257, 2.411, 10.134], ["Al", 3.816, 4.84, 10.146], ["Cu", 3.188, 7.292, 10.168], ["Cu", 7.406, 12.322, 10.197], ["Al", 1.02, 6.193, 10.965], ["Sn", 1.115, 1.336, 11.053], ["Al", 5.297, 11.62, 11.416], ["Al", 5.368, 6.671, 11.433], ["Al", 8.382, 8.772, 11.955], ["Al", 0.074, 8.71, 11.955], ["Cu", 5.873, 9.14, 11.956], ["Cu", 6.163, 4.238, 12.109], ["Al", 3.22, 8.453, 12.338], ["Cu", 3.118, 6.016, 12.391], ["Al", 3.169, 3.335, 12.429], ["Al", 7.405, 11.076, 13.16], ["Al", 7.366, 6.154, 13.4], ["Cu", 1.131, 7.381, 13.662], ["Cu", 1.022, 2.534, 13.69], ["Cu", 5.216, 7.466, 13.756], ["Cu", 5.246, 12.336, 13.769], ["Al", 1.615, 4.96, 13.949], ["Al", 1.794, 9.929, 13.98], ["Al", 4.55, 9.988, 13.986], ["Al", 4.619, 5.027, 14.032], ["Al", 7.354, 8.704, 14.584], ["Al", 7.395, 13.464, 14.588], ["Al", 3.13, 2.493, 15.208], ["Al", 3.15, 7.328, 15.225], ["Cu", 1.038, 8.57, 15.916], ["Al", 0.239, 1.297, 15.949], ["Al", 0.252, 6.185, 15.951], ["Cu", 1.008, 3.698, 15.955], ["Cu", 5.247, 8.616, 15.955], ["Al", 6.066, 11.08, 15.971], ["Cu", 5.263, 3.713, 15.991], ["Al", 6.044, 6.22, 15.999], ["Al", 3.136, 9.901, 16.615], ["Al", 3.133, 5.021, 16.617], ["Al", 7.378, 8.522, 17.406], ["Al", 7.397, 13.39, 17.404], ["Cu", 1.017, 9.778, 18.026], ["Al", 1.784, 7.341, 18.034], ["Cu", 1.016, 4.906, 18.042], ["Al", 1.782, 2.466, 18.037], ["Al", 4.483, 7.358, 18.046], ["Cu", 5.26, 4.916, 18.053], ["Al", 4.483, 12.224, 18.049], ["Cu", 5.26, 9.795, 18.046], ["Al", 7.385, 6.171, 18.713], ["Al", 7.384, 11.047, 18.714], ["Al", 3.133, 9.708, 19.46], ["Al", 3.134, 4.83, 19.462], ["Cu", 5.258, 10.962, 20.131], ["Al", 6.034, 8.523, 20.139], ["Cu", 5.257, 6.088, 20.13], ["Al", 6.032, 3.648, 20.143], ["Cu", 1.013, 1.206, 20.126], ["Al", 0.243, 8.52, 20.132], ["Cu", 1.017, 6.084, 20.13], ["Al", 0.244, 3.643, 20.136], ["Al", 3.136, 7.338, 20.816], ["Al", 3.134, 2.458, 20.816]], "upper_crystal": {"fills_the_heights_above_A": 21.172, "vectors_A": [[0.0, -4.8752, 0.0], [8.4873, 0.0, 0.0], [-4.2436, 1.1814, 2.089]], "atoms_A": [["Cu", 5.259, 9.771, 18.039], ["Cu", 5.259, 10.953, 20.128], ["Al", 7.381, 6.157, 18.704], ["Al", 3.137, 9.691, 19.463], ["Al", 4.489, 7.334, 18.039], ["Al", 6.029, 8.515, 20.128]]}}, "notes_on_the_results": {"doubts": ["Its disturbed atoms lie in separate layers, or spread over more than 9 Å, so it may include a fault beside the named boundary, and its values are those of the whole.", "Few or none of the search's random starts led straight to this form, so a lower one may well exist."]}, "run_times": ["r²SCAN relaxation between two leads, in our DFT code (179 atoms): 13 s on one H200.", "r²SCAN relaxation of a bicrystal and its third vector, in our DFT code, 2 runs (138 atoms): 57 to 86 s each on 32 vCPUs (AMD EPYC, Intel Xeon).", "r²SCAN relaxation between two leads, in our DFT code (179 atoms): 121 s on 32 vCPUs (AMD EPYC).", "r²SCAN transmission in our DFT code, 2 runs (275 atoms): 4,436 to 11,443 s each on 32 vCPUs (AMD EPYC, Intel Xeon).", "PBEsol transmission in our DFT code (275 atoms): 4,546 s on 32 vCPUs (AMD EPYC).", "transmission in our DFT code, with no result as it passed its time limit: 36,004 s on 32 vCPUs (Intel Xeon).", "LAK transmission in our DFT code, 2 runs (275 atoms): 386 to 427 s each on one H100.", "PBEsol transmission in our DFT code (275 atoms): 301 s on one H100."]}